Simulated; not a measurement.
{"title": "A matched pair for the selective deposition of Ru: RuCp₂, with no inhibitor, on Ru(0001) and on methylated SiO₂", "precursor": "RuCp₂ [bis(cyclopentadienyl)ruthenium]", "co-reactant": "H₂ [hydrogen]", "series": ["Selective deposition: each precursor, with no inhibitor, on two surfaces. The first is bare Ru(0001), and the second is amorphous SiO₂ with 4.1 Si–CH₃ per nm²", "Selective deposition: RuCp₂ [bis(cyclopentadienyl)ruthenium], with no inhibitor, on two surfaces. The first is bare Ru(0001), and the second is each member in turn"], "method": "Plane-wave PAW DFT, on periodic slabs. Learned potentials quenched any glass and proposed the poses and paths, and r²SCAN+rVV10 refined the lowest, so it gives the structures, bond lengths and charges. The other functionals' energies are single points on those structures, with hybrids only where the slab has a gap. A lower pose or path may exist, and only a few sorts of first reaction were searched.", "known_errors": "Such calculations failed our test of whether they predict a measured selectivity. A kinetic rule, which we fixed beforehand, turned their energies into a call of growth on one surface, on the other, or with no selectivity. It was right for 22 of 50 published cases (44%), where always saying “no selectivity” is right for 25. Of the 25 selective cases it got 6 and had 3 backwards, and it called 9 of the other 25 selective. Where all the functionals agreed it was right for 19 of 38. On 24 further cases it got 11, as does that same guess. This tests the slabs, the energies and that rule together, and says nothing of any one energy's accuracy. The simpler comparisons of rates that are given here weren't tested themselves, and neither they nor the methods' agreement should be read as a forecast of whether or where a film grows. Each surface is one small, ideal patch, which is taken to stay as it is. A rate is that of the most reactive site that was found, however scarce, so a face with few such sites can seem as reactive as one with many. Steps, grain boundaries, dirt, later reactions, the precursor's decomposition in the gas and the growth of nuclei are left out, so a ratio of first steps' rates isn't a film's selectivity. This method's transition states missed our check against measurements: r²SCAN+rVV10 put 18 of 19, mostly of small molecules on silicon and metals, lower against the gas than experiments do, and was off by 0.38 eV on average (76% of their mean size, or 3.7 decades in a rate at 250 °C), and rev-vdW-DF2 by 0.30 eV (59%). A second check judged r²SCAN+rVV10's mean errors by pass marks that we fixed beforehand. Its measurements are mostly of small molecules, and its desorptions mostly of weakly bound ones, near 200 K. The 55 free-energy barriers to desorption from metals were 22% off, mostly too high, which passes, but is no better than guessing one value for all (rev-vdW-DF2 was 30% off, mostly too low, and misses). Without Au and Ag r²SCAN+rVV10's error is 32%, which would miss. The 31 on bare oxides and graphite were 18% off, which passes (rev-vdW-DF2 was 29% off, and misses). The 20 prefactors of desorption were 1.5 decades off, mostly too high, which only just passes, but is no better than guessing one value for all. The 16 free-energy barriers to a first reaction on metals were 26% off, mostly too low, which misses (rev-vdW-DF2 was 26% off, mostly too low, and misses). The 14 free-energy barriers to a layer's decomposition on metals were 51% off, mostly too high, which misses, and is no better than guessing one value for all (rev-vdW-DF2 was 50% off, and misses). The worst was four times too high, in a perfect layer that left its fragments no free site, and 3 more layers gave no value. The 10 chances that a precursor reacts at a collision were 4.2 decades off, too high in 8, which misses, and is no better than guessing one value for all (rev-vdW-DF2 was 4.0 decades off, too high in 8, and misses). About half of those references are our estimates from the dose that saturates a face, whereas the calculation is for its best site. The 12 chances that H₂ or CH₄ reacts at a collision with a metal were 1.6 decades off, too high in 12, which passes (rev-vdW-DF2 was 1.0 decades off, too high in 10, and passes). The 43 full layers' densities were 27% off, which misses. On metals the outcome was right for 42 of 43 molecules that react on heating, and 18 of 27 that leave whole, which misses. Another 5 of its slowest cases hadn't ended. No rate was checked for a precursor of Mo, Ru or Hf, on a native oxide, or for any precursor on a layer. The methylated SiO₂ slab may not be in its lowest form. ", "definitions": "Energies are electronic ones, in eV, with no zero-point term. A binding energy, a top and a reaction energy count from the surface and the molecule apart, and are negative where they lie lower. A reaction's top is its highest saddle, or what stands in for one, and its products may lie higher still. Its barrier is that top above the whole molecule's bound state, as it's given. No barrier was searched between that state and the gas or a path's start, so the desorption barrier is taken as the binding's size. A reaction's values are those of the site where its path was followed, and its product may lie lower at another. A table of the fastest reaction's rates takes each method's own fastest at each temperature. A star marks what is bound to the surface, and ·H a molecule or ligand that has taken up a hydrogen.", "rates": {"about": "Rates are by transition-state theory, from each named method's energies on r²SCAN+rVV10's structures, with a value for each temperature. The spread is the range of the methods' logarithms. rev-vdW-DF2 and optB88-vdW are close kin, so their agreement shows little. Gases are ideal, with their translation, rigid rotation, symmetry number and spin. Calculated vibrations are r²SCAN+rVV10's harmonic ones, of the whole molecule and of the surface's light atoms that it engages. A small imaginary one counts as real, and any under 50 cm⁻¹ is raised to that. Every site is taken to cover 0.2 nm², to match the calculated one, to ignore its neighbours and to trap each molecule that strikes it while it's empty. Desorption follows from that by detailed balance. “At once” marks a constant over kT/h, about 10¹³ s⁻¹, where this theory fails and no spread is given. A reaction's rate is how fast an unreacted site is converted for good, if that were its only reaction. A product can fall back until its by-product leaves, or until a further step uses it up, which is assumed to take a second. Only the time that a site spends unreacted is counted, so a rate can exceed that step's. An H atom that splits off an arriving molecule on a metal is assumed not to return. The rate includes the wait for a molecule, so it can't exceed the collisions, and methods that all reach that limit may still differ on the barrier. Tunnelling, other conformers and a weakly bound molecule's free gliding are left out, so the spread isn't the whole error. These are single steps on an ideal face, and not rates of growth.", "celsius": [150, 250, 350], "pressures_Pa": {"precursor": 10, "co-reactant": 100}}, "surfaces": {"Ru(0001)": {"is": "bare Ru(0001)", "work_function_eV": {"r²SCAN+rVV10": 5.15}}, "methylated SiO₂": {"is": "amorphous SiO₂ with 4.1 Si–CH₃ per nm²", "note": "This is one patch of 1.5 nm² of one glass, whose sites differ from each other and from other patches'. It has strained small rings, and hollows about 5 Å deep. Its CH₃ are crowded, so taking one off can also release strain.", "slab's_band_edges_from_the_vacuum_eV": {"r²SCAN+rVV10": {"highest_filled": -7.25, "lowest_empty": -1.11}, "HSE06-D3(BJ)": {"highest_filled": -7.93, "lowest_empty": -0.94}}}}, "precursor_on_the_clean_surfaces": {"Ru(0001)": {"cell": "1.01 nm², 64 atoms before the gas, 3×3 k-points and 510 eV", "doubts": ["Some of these results are doubtful; see the notes after them."], "whole_molecule": {"held_by": "3 bonds between its Ru and the face's Ru and 6 bonds between its C and the face's Ru", "shortest_distances_Å": {"its Ru to the face's Ru": 2.47, "its C to the face's Ru": 2.13}, "its_most_stretched_bond": "Ru–C, by 111%", "bader_charge_of_the_bound_molecule_e": -0.47, "binding_energy_eV": {"r²SCAN+rVV10": -2.71, "rev-vdW-DF2": -2.33, "optB88-vdW": -2.21, "spread": "0.50 eV (18%)"}, "vibrations": "calculated"}, "fastest_reaction_by_r²SCAN+rVV10_at_250_C": {"equation": "RuCp₂ → C₁₀H₉Ru* + H*, by C–H scission", "doubts": ["Some of these results are doubtful; see the notes after them."], "sort": "scission of one of its C–H bonds", "lengths_at_its_top_Å": {"C–H, parting": 1.55}, "bader_charge_of_the_gas's_atoms_at_its_end_e": -0.76, "vibrations": "calculated", "log10_prefactor_per_second_at_250_C": 12.5, "notes_on_the_results": {"doubts": ["By r²SCAN+rVV10 at 250 °C its H could return within a second, so its rate holds only if that H is carried off."]}}, "log10_rate_of_the_fastest_reaction_per_site_per_second": {"r²SCAN+rVV10": [4.2, 4.2, 4.1], "rev-vdW-DF2": [4.2, 4.2, 4.1], "optB88-vdW": [4.2, 4.2, 4.1], "spread": [0.0, 0.0, 0.0]}, "notes_on_the_results": {"doubts": ["The bound molecule comes within 2.9 Å of its periodic image, so its energy includes that contact.", "The bound molecule has a bond far longer than in the gas (Ru–C, by 111%), so it's only loosely called whole. Its binding, and the barriers that count from it, are those of a molecule that has already opened or partly come apart."]}}, "methylated SiO₂": {"cell": "1.45 nm², 113 atoms before the gas, 1×1 k-points and 540 eV", "whole_molecule": {"held_by": "no bond or hydrogen bond, going by distances", "shortest_distances_Å": {"its H to the face's O": 2.5}, "bader_charge_of_the_bound_molecule_e": 0.01, "binding_energy_eV": {"r²SCAN+rVV10": -0.55, "rev-vdW-DF2": -0.49, "optB88-vdW": -0.68, "HSE06-D3(BJ)": -0.62, "ωB97M-V": -0.62, "spread": "0.19 eV (35%)"}, "vibrations": "calculated", "desorption": {"log10_prefactor_per_second_at_250_C": 16.2, "log10_rate_constant_per_second": {"r²SCAN+rVV10": [11.1, 12.1, 12.7], "rev-vdW-DF2": [11.8, 12.6, "at once"], "optB88-vdW": [9.5, 10.8, 11.7], "HSE06-D3(BJ)": [10.2, 11.4, 12.2], "ωB97M-V": [10.2, 11.4, 12.2], "spread": [2.3, 1.8, null]}}}, "fastest_reaction_by_r²SCAN+rVV10_at_250_C": {"equation": "RuCp₂ → Ru(C₅H₅)* + C₅H₅*, opening one of the face's Si–O bonds", "doubts": ["Some of these results are doubtful; see the notes after them."], "sort": "scission of its Ru–C₅H₅ bond", "lengths_at_its_top_Å": {"Ru–C, parting": 4.84, "Ru–O, forming": 2.03, "C–Si, forming": 1.92}, "bader_charge_of_the_gas's_atoms_at_its_end_e": -0.09, "vibrations": "calculated", "log10_prefactor_per_second_at_250_C": 12.5, "notes_on_the_results": {"doubts": ["By r²SCAN+rVV10 at 250 °C its product mostly falls back, so its rate rests on the assumed further step, and would be higher if that is quicker.", "Its saddle is very loose, or another motion's."]}}, "log10_rate_of_the_fastest_reaction_per_site_per_second": {"r²SCAN+rVV10": [-58.9, -50.0, -44.0], "rev-vdW-DF2": [-58.1, -49.5, -43.5], "optB88-vdW": [-53.3, -45.5, -40.2], "HSE06-D3(BJ)": [-57.7, -49.1, -43.2], "ωB97M-V": [-58.0, -49.4, -43.5], "spread": [5.6, 4.5, 3.8]}}}, "co_reactant_on_the_clean_surface": {"Ru(0001)": {"cell": "1.01 nm², 64 atoms before the gas, 3×3 k-points and 510 eV", "doubts": ["Some of these results are doubtful; see the notes after them."], "whole_molecule": {"held_by": "2 bonds between its H and the face's Ru", "shortest_distances_Å": {"its H to the face's Ru": 1.7}, "its_most_stretched_bond": "H–H, by 28%", "bader_charge_of_the_bound_molecule_e": -0.07, "binding_energy_eV": {"r²SCAN+rVV10": -0.68, "rev-vdW-DF2": -0.51, "optB88-vdW": -0.43, "spread": "0.25 eV (37%)"}, "vibrations": "calculated", "desorption": {"log10_prefactor_per_second_at_250_C": 14.7, "log10_rate_constant_per_second": {"r²SCAN+rVV10": [7.1, 8.5, 9.5], "rev-vdW-DF2": [9.1, 10.2, 10.9], "optB88-vdW": [10.1, 11.0, 11.6], "spread": [3.0, 2.5, 2.1]}}}, "fastest_reaction_by_r²SCAN+rVV10_at_250_C": {"equation": "H₂ → H* + H*", "doubts": ["Some of these results are doubtful; see the notes after them."], "sort": "scission of its H–H bond", "lengths_at_its_top_Å": {"H–H, parting": 1.17}, "bader_charge_of_the_gas's_atoms_at_its_end_e": -0.56, "barrier_eV": {"r²SCAN+rVV10": 0.02, "rev-vdW-DF2": 0.03, "optB88-vdW": 0.04, "spread": "0.02 eV"}, "top_eV": {"r²SCAN+rVV10": -0.66, "rev-vdW-DF2": -0.48, "optB88-vdW": -0.38, "spread": "0.28 eV (42%)"}, "reaction_energy_eV": {"r²SCAN+rVV10": -1.38, "rev-vdW-DF2": -1.17, "optB88-vdW": -1.04, "spread": "0.34 eV (25%)"}, "vibrations": "calculated", "notes_on_the_results": {"doubts": ["By r²SCAN+rVV10 at 250 °C its H could return within a second, so its rate holds only if that H is carried off."]}}, "log10_rate_of_the_fastest_reaction_per_site_per_second": {"r²SCAN+rVV10": [6.3, 6.2, 6.2], "rev-vdW-DF2": [6.3, 6.2, 6.2], "optB88-vdW": [6.3, 6.2, 6.2], "spread": [0.0, 0.0, 0.0]}, "notes_on_the_results": {"doubts": ["The bound molecule has a bond far longer than in the gas (H–H, by 28%), so it's only loosely called whole."]}}}, "comparison": {"about": "These are calculated steps on ideal slabs, and no forecast of whether or where a film grows, even where the methods agree. A rule that we built on such steps called 22 of 50 published cases of selective deposition rightly (44%), where always saying “no selectivity” gets 25. What follows comes from the same states as the rates above. The precursor's uptake is how often an empty site gains it for at least a second. Where the bound molecule stays that long, every collision is assumed to count, less any that a calculated saddle before that state turns back. Otherwise it's the collisions times the chance of its likeliest reaction that leaves its central atom there. It has a range where a product can fall back or carry that atom off, or where the whole molecule, if it ignored its neighbours, would fill most sites but leaves within a second, as the further step that uses that state up takes a second or no time. Where r²SCAN+rVV10 has a by-product leave within that second, its calculated exit is the further step, and gives no range.", "log10_of_the_precursor's_uptake_on_Ru(0001)_over_that_on_methylated SiO₂": {"r²SCAN+rVV10": ["53.6 to 63.1", "44.1 to 54.2", "37.6 to 48.2"], "rev-vdW-DF2": ["53.1 to 62.4", "43.7 to 53.6", "37.3 to 47.7"], "optB88-vdW": ["48.0 to 57.5", "39.6 to 49.7", "33.8 to 44.4"], "spread": [5.6, 4.5, 3.8]}, "at_250_C": "By r²SCAN+rVV10, on Ru(0001) the precursor binds by 2.7 eV and stays, and is assumed to be taken up at every collision, which is an upper limit, as any barrier on its way in is left out. On Ru(0001) its bound state already has a bond far longer than in the gas, and so is partly reacted. On methylated SiO₂ the precursor is taken up by reacting (RuCp₂ → Ru(C₅H₅)* + C₅H₅*, opening one of the face's Si–O bonds), at under 10^-10 s⁻¹. On methylated SiO₂ that reaction may have an easier way than the one that is given, so the rate may be too low. Its calculated uptake is at least tenfold faster on Ru(0001) by all 3 methods."}}